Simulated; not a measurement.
{"formula": "CaMg2Ti2O7", "space_group": "Imm2", "property": "effective masses", "method": {"name": "r²SCAN without spin–orbit coupling or phonons, as the bare bands' conductivity masses, averaged over each edge's carriers at 300 K", "program": "The DFT code and BoltzTraP2 26.3.1", "known_error": "In our tests against HSE06 with spin–orbit coupling, r²SCAN's mean masses were 8% off for the electrons of 12 semiconductors and 13% off for the holes of nine, which were mostly too light."}, "notes": ["A carrier's mass is the harmonic mean over directions.", "The distance to the next band is the least at one k-point, among the states within 0.1 eV of the edge.", "Values are capped at 50 mₑ. A heavier mass is only rough, and the interpolation's noise can make it far too light.", "Coordinates of k are in the reciprocal axes of the conventional cell.", "The remaining notes are on the crystal's structure and ground state.", "The gap in r²SCAN is typically 20 to 30% too narrow, by our tests."], "structure": {"cell": {"a": 3.921, "b": 16.322, "c": 4.128}, "sites": [["Ca", "2a", 0, 0, 0], ["Mg", "4d", 0, 0.2522, 0.3994], ["Ti", "4d", 0, 0.3874, 0.9455], ["O", "2b", 0, 0.5, 0.847], ["O", "4d", 0, 0.1162, 0.387], ["O", "4d", 0, 0.2672, 0.8951], ["O", "4d", 0, 0.3859, 0.3789]], "relaxed_in": "r²SCAN", "starting_structure": "a calculated one from the Alexandria database"}, "values": {"electron_mass_mₑ": 2.3, "electron_masses_by_direction_mₑ": {"along a": 0.89, "along c": 8.5, "along b": 12}, "electron_density_of_states_mass_mₑ": 3.6, "effective_density_of_conduction_states_at_300_K_per_cm3": 1.7e+20, "conduction_bottom_at": "zone-boundary point k = (0, 1, 0)", "distance_to_the_next_conduction_band_eV": 0.51, "hole_mass_mₑ": 1.8, "hole_masses_by_direction_mₑ": {"along c": 1.0, "along a": 1.4, "along b": "over 50"}, "hole_density_of_states_mass_mₑ": 5.0, "effective_density_of_valence_states_at_300_K_per_cm3": 2.8e+20, "valence_top_at": "zone-boundary point k = (0.5, 0, 0.5)", "distance_to_the_next_valence_band_eV": 0.0}, "ground_state": {"method": "r²SCAN", "program": "dft", "energy_above_hull_meV_per_atom": 67, "magnetic_order": "none"}, "notes_on_the_results": {"notes": ["Holes, whose edge lies at the zone-boundary point k = (0.5, 0, 0.5): 1.02 mₑ along c, 1.38 along a and 5400 along b, with a harmonic mean of 1.76. Their density-of-states mass, with all bands and valleys, is 4.97 mₑ. At the edge's own wavevector, the next band lies 0.01 eV lower. Among the states within 0.1 eV of the edge, that vertical distance falls to zero."]}, "run_times": {"this_property": ["r²SCAN single point with band energies, 2 runs (12 atoms, 64 k-points): 8 s (bands at 1 k-point) and 15 s (bands at 76 k-points) on 4 vCPUs (AMD EPYC).", "r²SCAN single point with band energies, 4 runs (12 atoms, 64 k-points): from 12 s (bands at 250 k-points) to 15 s (bands at 320 k-points) on 16 vCPUs (AMD EPYC), summing to 53 s.", "BoltzTraP2, band interpolation and Boltzmann transport (12 atoms, 3 bands, 557 irreducible k-points): 6 s on 4 vCPUs (AMD EPYC).", "Together these used 16 vCPU-minutes."]}}